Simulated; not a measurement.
{"material": "Ruddlesden–Popper Sr₅Ti₄O₁₃, as a (001) film at +3% biaxial strain", "wanted": "its permittivity, soft modes and gap, as a capacitor's dielectric", "series": ["Ruddlesden–Popper Sr₅Ti₄O₁₃, as a (001) film under biaxial strain: the strain changes", "Ruddlesden–Popper Srₙ₊₁TiₙO₃ₙ₊₁, as a (001) film at +3% biaxial strain: n changes"], "method": "Plane-wave PAW DFT in VASP 6.6.1 (a patched build, r10), at 0 K and without spin, in a neutral periodic cell, Sr₁₀Ti₈O₂₆. It has a cutoff of 600 eV, mostly the GW potentials, a correction for Pulay stress, and 16 k-points, moved a quarter of a step off Γ. The learned potential PET-MAD searched for distortions from 33 shaken starts, and PBEsol relaxed its lowest 3 minima and went on from the lowest. Each functional relaxed the atoms and the lattice itself, and went on downhill wherever a vibration at Γ was unstable, alone or with a strain, whose stiffness was taken from the learned potential. So only distortions with this cell's period were tried. The film is a bulk cell with no surfaces, which can stretch and shear out of its plane. Its strain is counted from the stress-free cell's lattice in the same functional, made tetragonal at its own volume, and is positive in tension. Force constants are by central differences: along all 129 directions in PBEsol, and along the soft and polar ones (22 in r²SCAN+rVV10 and 22 in the LDA) in the others, with PBEsol's between the rest. Optical permittivities and Born charges are by perturbation theory, which VASP doesn't have for meta-GGAs. So each permittivity that is labelled r²SCAN+rVV10 has that functional's structure and forces, but PBEsol's optical part and Born charges on that structure. For fields of 1 MV/cm, the atoms are relaxed at fixed strain under the field's forces on their zero-field Born charges, with the symmetry that the field leaves. Gaps are on a finer mesh through Γ. A hybrid's is for the r²SCAN+rVV10 structure, as PBEsol's gap there plus the hybrid's change from it on a coarse mesh. The dielectric-dependent hybrid is PBE0 with its share of exact exchange set to 1 over PBEsol's mean optical permittivity there.", "definitions": "Permittivities are relative and at fixed strain, for one domain with classical ions at 0 K, and have no part from moving walls, hopping defects or carriers. a, b and c are the conventional axes of the ideal Ruddlesden–Popper structure, as this cell deforms them. Where it shears them, values along a, b and c are along the three perpendicular directions that lie nearest to them. A mean is a third of the trace. A numerical range is for every force constant being 0.1 eV/Å² stiffer or softer, and a permittivity is given as over a value where a direction that carries a dipole is too flat to resolve. The permittivity between two fields is the change in electric displacement over the change in field, each applied to the relaxed cell. An axis's soft mode is the lowest transverse vibration that gives at least a tenth of the ions' permittivity along it, or else the one that gives most. Where several give about a tenth, a slight change in the forces can change which that is. Even with no strain, a film's plane can split equal vibrations, and so their share. A negative frequency is an imaginary one. A polar distortion is one that allows a polarisation which the ions on their ideal sites wouldn't, and may be only a dopant's off-centring. Shifts are from the nearest ideal sites, less the anions' mean shift. Their polarisation has no part from the electrons, and includes that of the atoms that move around a dopant or vacancy, which isn't ferroelectricity. Space groups hold within 0.012 Å, and coordinations are Hoppe's effective ones. A cell's framework is the bonds of the cations on Ti's sites, up to 1.3 times each one's mean length. The cell counts as its phase while it keeps most of the ideal framework's bonds, gains few others, and keeps roughly its shape, so it may be tilted, distorted, or rebuilt around a dopant.", "known_errors": ["Against measurements, where the first method is judged by marks that were set beforehand. In these checks alone, a cell with any polar distortion counts as having a 1/ε of 0, since none of the measured crystals is ferroelectric.", "1/ε of titanates and KTaO₃ at room temperature, in r²SCAN+rVV10, PBEsol and the LDA: 5 values are off by a mean 46%, 61% and 32%, or with signs −43%, −61% and −12% (mark 20%). That misses. Scored again afterwards, with each polar cell's own permittivity: 5 values are off by a mean 36%, 42% and 32%, or with signs −33%, −41% and −12%.", "1/ε of rutile, titanates and BaZrO₃ under 50 K, in r²SCAN+rVV10, PBEsol and the LDA: 6 values are off by a mean 32%, 49% and 31%, or with signs −27%, −49% and −2.7% (mark 20%). That misses.", "1/ε between undoped oxides or their axes, in r²SCAN+rVV10, PBEsol and the LDA: 20 changes are off by 23%, 24% and 26% of their mean size (mark 50%); the sign is right in 20, 20 and 20 of 20 (mark 80%). That passes. Scored again afterwards, with each polar cell's own permittivity: 20 changes are off by 24%, 26% and 26% of their mean size; the sign is right in 20, 19 and 20 of 20.", "Whether a crystal, alloy or strained film is ferroelectric when cold, in r²SCAN+rVV10, PBEsol and the LDA: it's right in 17, 15 and 17 of 19 (mark 80%). That passes.", "Anatase's soft mode under strain, with no measurement on strained rutile, in r²SCAN+rVV10, PBEsol and the LDA: 3 changes are off by 113%, 121% and 62% of their mean size (mark 50%); the sign is right in 3, 3 and 3 of 3 (mark 100%). That misses.", "SrTiO₃'s permittivity between ±1 MV/cm at room temperature, from a fit that is probably extrapolated, and which of two directions in rutile a field lowers more, in r²SCAN+rVV10, PBEsol and the LDA: 1 value is off by 39%, 54% and 17%, or with signs 39%, 54% and 17% (mark 30%); the sign is right in 1, 1 and 1 of 1 (mark 100%). That misses.", "Undoped oxides' soft modes at room temperature, in r²SCAN+rVV10, PBEsol and the LDA: 11 values are off by a mean 17%, 27% and 15%, or with signs −14%, −27% and −9% (mark 15%). That misses.", "Lattice constants from rutile to RuO₂, IrO₂ and SnO₂, in r²SCAN+rVV10, PBEsol and the LDA: 6 changes are off by 10%, 17% and 16% of their mean size (mark 20%); the sign is right in 6, 6 and 6 of 6 (mark 100%). That passes.", "Undoped oxides' lattice constants at room temperature, in r²SCAN+rVV10, PBEsol and the LDA: 12 values are off by a mean 0.2%, 0.3% and 1.2%, or with signs −0.2%, −0.3% and −1.2% (mark 0.5%). That passes.", "Undoped oxides' optical permittivity, which for the first method is PBEsol's on its structure, in r²SCAN+rVV10, PBEsol and the LDA: 7 values are off by a mean 15%, 16% and 15%, or with signs 15%, 16% and 15% (mark 10%). That misses.", "Undoped oxides' gaps, mostly optical ones, in HSE06, the dielectric-dependent hybrid, r²SCAN+rVV10, PBEsol and the LDA: 18 values are off by a mean 8%, 6%, 29%, 42% and 40%, or with signs −2.6%, 3.0%, −29%, −42% and −40% (mark 10%); 11 changes are off by 38%, 20%, 38%, 48% and 43% of their mean size (mark 50%); the sign is right in 10, 11, 10, 9 and 10 of 11 (mark 80%). That passes.", "A ferroelectric cell's permittivity is that of one frozen domain. So a dopant or strain that makes it more polar can lower it here, and yet raise it at room temperature, by bringing the Curie point nearer. No such permittivity has a check against measurements.", "A finer k-mesh moved a soft mode's force constant by up to 0.1 eV/Å² in rutile, anatase and SrTiO₃, which is about 3% of a permittivity of 100, and 30% of one of 1,000. Equivalent axes can differ by as much. Four cases were repeated whole on finer meshes, which moved their gaps by under 1%.", "In the first 63 repeats in Quantum ESPRESSO, with other potentials, PBEsol's 1/ε differed by a median 3%. Soft crystals differed more: KTaO₃'s permittivity was about 330 here and 2,500 there, and BaO's 109 and 75.", "The learned potential slightly favours polar forms. Of the first 135 cells that were searched again from another seed, two ended lower, by 1 and 4 meV per formula unit. "], "doubts": ["Some of these results are doubtful; see the notes after them."], "static_permittivity_normal_to_the_film": {"r²SCAN+rVV10": 29.9, "PBEsol": 31.2, "LDA": 29.2}, "static_permittivity_along_a_b_c": {"r²SCAN+rVV10": [51.3, 51.3, 29.9], "PBEsol": [49.1, 49.1, 31.2], "LDA": [56.5, 56.5, 29.2]}, "mean_static_permittivity": {"r²SCAN+rVV10": 44.1, "PBEsol": 43.1, "LDA": 47.4}, "principal_static_permittivities": {"r²SCAN+rVV10": [29.9, 37.3, 65.2], "PBEsol": [31.2, 37.0, 61.1], "LDA": [29.2, 43.9, 69.0]}, "optical_permittivity_along_a_b_c": {"PBEsol on the r²SCAN+rVV10 structure": [5.27, 5.27, 5.48], "PBEsol": [5.26, 5.26, 5.44], "LDA": [5.38, 5.38, 5.53]}, "normal to the film": {"static_permittivity's_numerical_range": {"r²SCAN+rVV10": [29.5, 30.3], "PBEsol": [30.7, 31.9], "LDA": [28.8, 29.6]}, "permittivity_between_fields_of_±1_MV_per_cm": {"r²SCAN+rVV10": 29.9, "PBEsol": 31.2, "LDA": 29.2}, "polarisation_gained_in_each_field_uC_per_cm2": {"r²SCAN+rVV10": [2.56, 2.56], "PBEsol": [2.67, 2.67], "LDA": [2.5, 2.5]}, "energy_stored_in_each_field_J_per_cm3": {"r²SCAN+rVV10": [1.28, 1.28], "PBEsol": [1.34, 1.34], "LDA": [1.25, 1.25]}}, "soft_mode_along_a_b_c_per_cm": {"r²SCAN+rVV10": [141, 141, 170], "PBEsol": [144, 144, 163], "LDA": [144, 144, 170]}, "its_share_of_the_ions'_permittivity": {"r²SCAN+rVV10": [0.22, 0.22, 0.11], "PBEsol": [0.17, 0.17, 0.15], "LDA": [0.17, 0.17, 0.1]}, "the_cell's_lowest_and_highest_optical_vibration_per_cm": {"PBEsol": [58, 796]}, "gap_eV": {"r²SCAN+rVV10": 2.63, "PBEsol": 2.3, "LDA": 2.18, "HSE06": 3.79, "dielectric-dependent hybrid": 3.94}, "dielectric-dependent_hybrid's_share_of_exact_exchange": 0.187, "space_group": {"r²SCAN+rVV10": "Cmc2_1, with a polar distortion", "PBEsol": "Cmc2_1, with a polar distortion", "LDA": "Cmc2_1, with a polar distortion"}, "a_b_c_A": {"r²SCAN+rVV10": [4.01, 4.01, 35.149], "PBEsol": [4.002, 4.002, 35.018], "LDA": [3.963, 3.963, 34.694]}, "angles_deg": {"r²SCAN+rVV10": [90.0, 90.0, 90.0], "PBEsol": [90.0, 90.0, 90.0], "LDA": [90.0, 90.0, 90.0]}, "volume_per_formula_unit_A3": {"r²SCAN+rVV10": 282.54, "PBEsol": 280.47, "LDA": 272.49}, "mean_polar_shift_of_Ti_along_a_b_c_A": {"r²SCAN+rVV10": [-0.125, 0.125, 0.0], "PBEsol": [-0.131, 0.131, 0.0], "LDA": [-0.114, 0.114, 0.0]}, "polarisation_of_the_ions'_shifts_by_formal_charges_uC_per_cm2": {"r²SCAN+rVV10": 24.1, "PBEsol": 26.1, "LDA": 23.4}, "mean_angle_at_the_anions_that_join_octahedra_deg": {"r²SCAN+rVV10": 170.5, "PBEsol": 168.9, "LDA": 169.2}, "as_a_film": {"normal_along_a_b_c": [0.0, 0.0, 1.0], "mean_stress_in_the_plane_GPa": {"r²SCAN+rVV10": 5.9, "PBEsol": 5.1, "LDA": 6.3}, "energy_over_the_stress-free_cell_meV_per_formula_unit": {"r²SCAN+rVV10": 360.2, "PBEsol": 297.4, "LDA": 359.2}}, "what_explains_them_in_r²SCAN+rVV10": {"by_element": {"Sr": {"mean_bond_A": 2.717, "shortest_bond_A": 2.452, "coordination": 9.9, "largest_shift_A": 0.16, "mean_PBEsol_born_charge_along_a_b_c_e": [2.51, 2.51, 2.62]}, "Ti": {"mean_bond_A": 1.943, "shortest_bond_A": 1.868, "coordination": 5.4, "largest_shift_A": 0.19, "mean_PBEsol_born_charge_along_a_b_c_e": [5.93, 5.93, 6.29]}, "O": {"largest_shift_A": 0.15, "mean_PBEsol_born_charge_along_a_b_c_e": [-2.79, -2.79, -2.94]}}, "framework's_bonds": {"ideal": 48, "lost": 0, "new": 0}, "valence_edge": {"over_the_mean_potential_at_the_oxygen_cores_eV": 122.1, "elements'_shares": {"O": 0.98}}, "conduction_edge": {"over_the_mean_potential_at_the_oxygen_cores_eV": 124.74, "elements'_shares": {"Ti": 0.88, "O": 0.09}}}, "changes": {"from": "Ruddlesden–Popper Sr₅Ti₄O₁₃, as a (001) film at 0% biaxial strain", "1000 over the static permittivity normal to the film": {"r²SCAN+rVV10": 12.8, "PBEsol": 12.5, "LDA": 11.7, "methods_agree_on_the_sign": "yes"}, "1000 over the mean static permittivity": {"r²SCAN+rVV10": 20.2, "PBEsol": 22.4, "LDA": 16.3, "methods_agree_on_the_sign": "yes"}, "the permittivity between fields of ±1 MV/cm normal to the film": {"r²SCAN+rVV10": -18.3, "PBEsol": -19.7, "LDA": -14.9, "methods_agree_on_the_sign": "yes"}, "the gap, in eV": {"r²SCAN+rVV10": 0.38, "PBEsol": 0.46, "LDA": 0.34, "HSE06": 0.41, "dielectric-dependent hybrid": 0.55, "methods_agree_on_the_sign": "yes"}}, "r²SCAN+rVV10_structure": {"cell_A": [[4.01, 4.01, 0.0], [4.01, -4.01, 0.0], [-2.005, -2.005, -17.574]], "fractional_positions": {"Sr": "0.2196 0.4896 0.4244; 0.1054 0.4842 0.2156; 0.0027 0.4838 0.0000; 0.7048 0.9896 0.4244; 0.2804 0.9896 0.5756; 0.6102 0.9842 0.2156; 0.3946 0.9842 0.7844; 0.4973 0.9838 0.0000; 0.7952 0.4896 0.5756; 0.8898 0.4842 0.7844", "Ti": "0.3368 0.4816 0.6717; 0.4455 0.4787 0.8910; 0.1632 0.9816 0.3283; 0.8349 0.9816 0.6717; 0.0545 0.9787 0.1090; 0.9455 0.9787 0.8910; 0.6651 0.4816 0.3283; 0.5545 0.4787 0.1090", "O": "0.0945 0.2575 0.6784; 0.0839 0.7575 0.6784; 0.1980 0.2591 0.8859; 0.1879 0.7591 0.8859; 0.2604 0.5143 0.5633; 0.4154 0.5171 0.7824; 0.4161 0.2575 0.3216; 0.5802 0.2569 0.6692; 0.3121 0.2591 0.1141; 0.6943 0.2603 0.8966; 0.2396 0.0143 0.4367; 0.8029 0.0143 0.5633; 0.0846 0.0171 0.2176; 0.8670 0.0171 0.7824; 0.0260 0.0174 0.0000; 0.4055 0.7575 0.3216; 0.5890 0.7569 0.6692; 0.3020 0.7591 0.1141; 0.7023 0.7603 0.8966; 0.9198 0.7569 0.3308; 0.9110 0.2569 0.3308; 0.8057 0.7603 0.1034; 0.7977 0.2603 0.1034; 0.6971 0.5143 0.4367; 0.6330 0.5171 0.2176; 0.4740 0.5174 0.0000"}}, "notes_on_the_results": {"doubts": ["In r²SCAN+rVV10, PBEsol and the LDA the cell is polar, so its permittivity may be a frozen ferroelectric's, and far from that at room temperature."]}, "run_times": ["a search with the learned potential PET-MAD, 2 runs (44 atoms): 276 to 339 s each on 16 vCPUs (AMD EPYC).", "PBEsol relaxation in VASP, 11 runs (44 atoms): 445 to 1,420 s each on 32 vCPUs (AMD EPYC, Intel Xeon).", "PBEsol forces on displaced atoms in VASP, 24 runs (44 atoms): 1,058 to 4,051 s each on 32 vCPUs (AMD EPYC, Intel Xeon).", "r²SCAN+rVV10 relaxation in VASP, 3 runs (44 atoms): 2,145 to 5,275 s each on 32 vCPUs (AMD EPYC).", "PBEsol permittivity and Born charges by perturbation theory in VASP, 3 runs (44 atoms): 4,332 to 7,466 s each on 32 vCPUs (AMD EPYC, Intel Xeon).", "r²SCAN+rVV10 forces on displaced atoms in VASP, 22 runs (44 atoms): 844 to 2,172 s each on 32 vCPUs (AMD EPYC, Intel Xeon).", "r²SCAN+rVV10 relaxation under constant forces in VASP (44 atoms): 3,833 s on 32 vCPUs (AMD EPYC).", "r²SCAN+rVV10 levels on a fine mesh in VASP (44 atoms): 664 s on 32 vCPUs (AMD EPYC).", "PBEsol relaxation under constant forces in VASP (44 atoms): 1,741 s on 32 vCPUs (AMD EPYC).", "PBEsol levels on a fine mesh in VASP, 3 runs (44 atoms): 287 to 542 s each on 32 vCPUs (AMD EPYC, Intel Xeon).", "LDA relaxation in VASP, 2 runs (44 atoms): 868 to 873 s each on 32 vCPUs (AMD EPYC, Intel Xeon).", "LDA forces on displaced atoms in VASP, 7 runs (44 atoms): 709 to 2,426 s each on 32 vCPUs (AMD EPYC, Intel Xeon).", "LDA permittivity and Born charges by perturbation theory in VASP (44 atoms): 5,492 s on 32 vCPUs (AMD EPYC).", "LDA relaxation under constant forces in VASP (44 atoms): 987 s on 32 vCPUs (AMD EPYC).", "LDA levels on a fine mesh in VASP (44 atoms): 460 s on 32 vCPUs (Intel Xeon).", "HSE06 single point in VASP, 2 runs (44 atoms): 2,473 to 2,619 s each on 32 vCPUs (AMD EPYC, Intel Xeon).", "dielectric-dependent hybrid single point in VASP (44 atoms): 2,434 s on 32 vCPUs (AMD EPYC)."]}